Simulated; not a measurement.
{"formula": "Mg3Ni2Rh", "space_group": "P-3m1", "property": "electric field gradients and quadrupole couplings", "method": {"name": "r²SCAN", "program": "our DFT code", "known_error": "In our tests on 74 crystals, 83 quadrupole couplings of various elements lay typically 10% from the measured ones, and within 25% four times in five, though small ones can be far off."}, "notes": ["The gradients are for atoms at rest. Vzz is the tensor's principal value of largest size. A coupling is the size of eQVzz/h, for the isotope's tabulated quadrupole moment Q (Stone, IAEA, INDC(NDS)-0833, 2021). A site's number counts its element's sites in the structure's order."], "caution": "Some of these results are doubtful; see the notes after them.", "structure": {"cell": {"a": 4.296, "c": 10.513}, "sites": [["Mg", "2c", 0, 0, 0.2485], ["Mg", "2d", "1/3", "2/3", 0.082], ["Mg", "2d", "1/3", "2/3", 0.5834], ["Ni", "1a", 0, 0, 0], ["Ni", "1b", 0, 0, 0.5], ["Ni", "2d", "1/3", "2/3", 0.8357], ["Rh", "2d", "1/3", "2/3", 0.3317]], "relaxed_in": "r²SCAN", "starting_structure": "a calculated one from the Alexandria database"}, "values": {"sites": {"Mg1": {"Vzz_1e21_V_per_m2": 0.27, "asymmetry": 0.0, "Vzz_axis": "along c (towards a neighbouring Ni)", "isotope": "25Mg", "quadrupole_coupling_size_MHz": 1.32, "highest_NQR_line_MHz": 0.395}, "Mg2": {"Vzz_1e21_V_per_m2": -0.31, "asymmetry": 0.0, "Vzz_axis": "along c (along its bonds to Ni and Rh)", "isotope": "25Mg", "quadrupole_coupling_size_MHz": 1.49, "highest_NQR_line_MHz": 0.446}, "Mg3": {"Vzz_1e21_V_per_m2": 0.02}, "Ni1": {"Vzz_1e21_V_per_m2": 0.55, "asymmetry": 0.0, "isotope": "61Ni", "quadrupole_coupling_size_MHz": 2.15, "highest_NQR_line_MHz": 1.08}, "Ni2": {"Vzz_1e21_V_per_m2": -0.09, "asymmetry": 0.0, "isotope": "61Ni", "quadrupole_coupling_size_MHz": 0.353, "highest_NQR_line_MHz": 0.177}, "Ni3": {"Vzz_1e21_V_per_m2": 0.16, "asymmetry": 0.0, "isotope": "61Ni", "quadrupole_coupling_size_MHz": 0.612, "highest_NQR_line_MHz": 0.306}, "Rh": {"Vzz_1e21_V_per_m2": -0.48, "asymmetry": 0.0}}}, "ground_state": {"method": "r²SCAN", "program": "our DFT code", "energy_above_hull_meV_per_atom": 48, "magnetic_order": "none"}, "notes_on_the_results": {"notes": ["At Mg3, a coarser mesh of k-points changes the gradient by 26%.", "The gradient at Ni1, Ni2 and Ni3 is less sure than the known error says. In our repeats of gradients over 0.3 × 10²¹ V/m² that passed our other checks, our DFT code's and VASP's sizes differed by over a quarter at 17 of 48 sites of Ni and 12 of 44 of Ir, against 4% of all others.", "At Ni1, Ni2, Ni3 and Rh, a coarser mesh of k-points may change the gradient by up to a quarter, or by 0.04 × 10²¹ V/m² where it is small.", "At Mg3 the asymmetry comes out as 0.00, with Vzz along c (along its bonds to Ni and Rh), and 25Mg's coupling and highest NQR line as 0.104 and 0.031 MHz. Only Vzz is given as a value, and it shows only that the gradient is near zero, since in a metal so small a one may be mostly the k-mesh's noise."]}, "run_times": {"this_property": ["Our DFT code, r²SCAN single point with electric field gradients (12 atoms, 1,125 k-points): 15 s on 16 vCPUs (AMD EPYC).", "Our DFT code, r²SCAN single point with electric field gradients (12 atoms, 576 k-points): 26 s on 4 vCPUs (AMD EPYC).", "Together these used 5.7 vCPU-minutes."]}}